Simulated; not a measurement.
{"formula": "C22H22CoN8O6S2", "space_group": "P-1", "property": "orbital make-up of the electronic states", "method": {"name": "r²SCAN+rVV10, with Löwdin's projections of the states", "program": "our DFT code", "known_error": "In our tests on 61 crystals, our DFT code and VASP agreed within 0.05 eV on a centre and 1 point on a share nine times in ten, but another choice of orbitals often changes a share by 10 to 60% of itself, and typically moves a centre by 0.1 eV, or by 0.3 for an early metal's d and 0.7 for a metal's p."}, "notes": ["Our DFT code projects the states on free atoms' orbitals, made orthogonal by Löwdin's method, and our own script averages over energy, so counts and shares are approximate.", "A shell's centre is the mean energy of the middle 80% of its filled states, over all its element's atoms, and its marks are the means around their 10% and 90% points. Its count includes its share of the bonds, so a formally empty shell has one too.", "Energies are from the valence-band top, and states are counted down to −12 eV. A shell may have gaps between its marks, so its centre is a mean and needn't be a level. Weight in a distant band can pull a mark far out, and the centre too.", "The shares of the highest filled and the lowest empty state are means over any states that are degenerate with them. Those within 0.3 eV can differ, since a flatter band nearby can outweigh that state.", "The rest of the states lies in shells that aren't named, such as most elements' outer s, or in no orbital, as between the atoms. Most metals' empty p shells aren't projected on, so their neighbours' counts and shares take in part of that weight.", "The remaining notes are on the crystal's structure and ground state.", "Without a U, the gap in r²SCAN+rVV10 of a compound with moments on an open d shell can be several times too narrow.", "r²SCAN+rVV10 can choose the wrong magnetic order, or give one to a crystal that really has none."], "caution": "Some of these results are doubtful; see the notes after them.", "values": {"filled_shells": {"Co 3d": {"electrons_per_atom": 7.2, "centre_eV": -1.76, "lower_mark_eV": -4.8, "upper_mark_eV": 0.0}, "C 2p": {"electrons_per_atom": 2.7, "centre_eV": -5.82, "lower_mark_eV": -10.4, "upper_mark_eV": -1.6}, "O 2p": {"electrons_per_atom": 4.8, "centre_eV": -4.56, "lower_mark_eV": -8.3, "upper_mark_eV": -2.4}, "N 2p": {"electrons_per_atom": 3.6, "centre_eV": -6.15, "lower_mark_eV": -11.2, "upper_mark_eV": -2.7}, "H 1s": {"electrons_per_atom": 0.6, "centre_eV": -7.71, "lower_mark_eV": -11.2, "upper_mark_eV": -5.2}, "S 3p": {"electrons_per_atom": 1.3, "centre_eV": -7.79, "lower_mark_eV": -9.5, "upper_mark_eV": -5.3}}, "shares_within_0.3_eV_of_the_valence_band_top_percent": {"Co 3d": 77, "N 2p": 12, "C 2p": 3, "O 2p": 2, "H 1s": 1, "the rest": 6}, "shares_within_0.3_eV_of_the_conduction_band_bottom_percent": {"C 2p": 63, "Co 3d": 29, "O 2p": 2, "N 2p": 1, "S 3p": 1, "the rest": 3}, "shares_of_the_highest_filled_state_percent": {"Co 3d": 91, "C 2p": 3, "O 2p": 2, "N 2p": 2, "the rest": 1}, "shares_of_the_lowest_empty_state_percent": {"Co 3d": 77, "C 2p": 18, "N 2p": 2, "O 2p": 1, "the rest": 2}, "other_spins_edge_below_the_valence_band_top_eV": 0.18, "other_spins_edge_above_the_conduction_band_bottom_eV": 0.11, "top_and_bottom_have_opposite_spins": false}, "structure": {"cell": {"a": 7.833, "b": 9.587, "c": 9.88, "alpha": 59.88, "beta": 85.89, "gamma": 75.34}, "sites": [["Co", "1a", 0, 0, 0], ["C", "2i", 0.16, 0.174, 0.6856], ["C", "2i", 0.1366, 0.9377, 0.7236], ["C", "2i", 0.1793, 0.2522, 0.008], ["C", "2i", 0.1877, 0.0209, 0.5742], ["C", "2i", 0.2458, 0.609, 0.6227], ["C", "2i", 0.2577, 0.5947, 0.4909], ["C", "2i", 0.3297, 0.9994, 0.1583], ["C", "2i", 0.4116, 0.1007, 0.1746], ["C", "2i", 0.397, 0.5554, 0.7216], ["C", "2i", 0.4224, 0.5282, 0.4498], ["C", "2i", 0.4419, 0.5141, 0.3124], ["O", "2i", 0.1426, 0.4684, 0.2694], ["O", "2i", 0.171, 0.7528, 0.1407], ["O", "2i", 0.3253, 0.5669, 0.0463], ["N", "2i", 0.1189, 0.0347, 0.7917], ["N", "2i", 0.1842, 0.0953, 0.0538], ["N", "2i", 0.2026, 0.1704, 0.5527], ["N", "2i", 0.3144, 0.2599, 0.0785], ["H", "2i", 0.0825, 0.361, 0.9251], ["H", "2i", 0.1577, 0.2788, 0.7001], ["H", "2i", 0.1126, 0.8154, 0.7875], ["H", "2i", 0.1183, 0.6595, 0.6523], ["H", "2i", 0.1404, 0.6358, 0.4163], ["H", "2i", 0.2161, 0.2713, 0.448], ["H", "2i", 0.2135, 0.989, 0.4832], ["H", "2i", 0.3356, 0.3669, 0.0656], ["H", "2i", 0.3653, 0.8658, 0.2125], ["H", "2i", 0.3873, 0.5677, 0.8251], ["H", "2i", 0.4712, 0.9244, 0.7579], ["S", "2i", 0.2565, 0.5812, 0.1811]], "relaxed_in": "r²SCAN+rVV10", "starting_structure": "a measured one from the Crystallography Open Database"}, "ground_state": {"method": "r²SCAN+rVV10", "program": "our DFT code", "energy_above_hull_meV_per_atom": 222, "magnetic_order": "ferromagnetic", "kind_of_order_is_decided_in_this_method": false}, "notes_on_the_results": {"notes": ["What a shell has below the lowest energy that is counted, as in the 2s bands of N, O and F, is left out, so its count can be short. That limit may run through a band here, so the marks and centres of C 2p, N 2p and H 1s may depend on it.", "The remaining notes are on the crystal's structure and ground state.", "The magnetic order is undecided, since the lowest states are too close to rank with confidence. The spins lie 7.8 Å or more apart and hardly couple, so they would be paramagnetic at all but the lowest temperatures."]}, "run_times": {"this_property": ["Our DFT code, r²SCAN+rVV10 single point with density of states (61 atoms, 36 k-points, 392-point k-mesh for the density of states, spin-polarised): 5.0 min on 16 vCPUs (AMD EPYC)."]}}